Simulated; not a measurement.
{"formula": "NaSrYBr6", "space_group": "P-31c", "property": "refractive index and optical absorption", "method": {"name": "r²SCAN+rVV10 by independent particles, moved to HSE06's gap, without excitons, local fields, phonons or spin–orbit coupling", "program": "dft", "known_error": "In our tests on 54 crystals with direct gaps over 1.2 eV, it missed the refractive index measured below the gap by 3% on average, while Abbe numbers were about a quarter too high, and absorption near the edge was often only half the measured."}, "notes": ["The onsets rest on HSE06's gap, which is too narrow in such halides, and leave out excitons, which lower a real edge and so take back part of that error. In our tests on five, that gap lay from 1.5 eV under the measured edge of absorption to 0.3 above it.", "The remaining notes are on the crystal's structure and ground state.", "The gap of a halide in r²SCAN+rVV10 is typically 25 to 35% too narrow, by our tests."], "caution": "Some of these results are doubtful; see the notes after them.", "values": {"refractive_index_at_long_wavelengths": 1.77, "electronic_permittivity": 3.15, "refractive_index_at_589_nm": 1.81, "refractive_index_at_589_nm_by_polarisation": {"across c": 1.82, "along c": 1.8}, "birefringence_at_long_wavelengths": 0.017, "birefringence_at_589_nm": 0.018, "abbe_number": 31, "onset_of_direct_absorption_at_1_per_μm_eV": 5.48, "onset_above_band_gap_eV": 0.23, "onset_of_direct_absorption_at_10_per_μm_eV": 5.6, "direct_absorption_at_589_nm_per_μm": 0, "efficiency_of_an_ideal_solar_cell_0.5_μm_thick_by_direct_absorption_percent": 0.0}, "structure": {"cell": {"a": 7.405, "c": 12.643}, "sites": [["Na", "2b", 0, 0, 0], ["Sr", "2c", "1/3", "2/3", 0.25], ["Y", "2d", "2/3", "1/3", 0.25], ["Br", "12i", 0.0247, 0.3557, 0.6235]], "relaxed_in": "r²SCAN+rVV10", "starting_structure": "a calculated one from the Alexandria database"}, "ground_state": {"method": "r²SCAN+rVV10", "program": "dft", "energy_above_hull_meV_per_atom": 23, "magnetic_order": "none"}, "notes_on_the_results": {"notes": ["Every transition is moved up by 0.77 eV, which makes the least direct gap 5.40 eV, as in HSE06. The band gap in HSE06 is 5.25 eV, and without phonons nothing is absorbed between the two.", "The transition across r²SCAN+rVV10's least direct gap, at M, is forbidden or nearly so: its Kane energy 2|p|²/m is under 0.01 eV. The first transition at that point whose mean Kane energy is 1 eV or more lies 0.64 eV higher.", "The polarisations' onsets lie close together: their spread, from where one reaches 1 per μm to where all do, is 0.01 eV.", "Up to 12 eV, the mean ε₂, smoothed by 0.1 eV, has peaks of 4.4 at 6.3 eV, 4.7 at 8.5 eV, 4.5 at 9.4 eV and 3.0 at 11.6 eV.", "Spin–orbit coupling, which is left out, narrows the band gap by 0.08 eV, and may move the onsets by as much."]}, "run_times": {"this_property": ["HSE06 single point with band energies (18 atoms, 12 k-points, bands at 3 k-points): 28 s on 16 vCPUs (Intel Xeon).", "r²SCAN+rVV10 single point with independent-particle optics (18 atoms, 48 k-points, 195 bands, k·p interpolation between the k-points): 71 s on 4 vCPUs (AMD EPYC).", "r²SCAN+rVV10 single point with independent-particle optics (18 atoms, 48 k-points, 1 k-point for the optics, 76 empty bands): 33 s on 4 vCPUs (AMD EPYC).", "Together these used 14 vCPU-minutes."]}}